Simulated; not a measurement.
{"formula": "LaNiIrGe2", "space_group": "P4/nmm", "property": "electric field gradients and quadrupole couplings", "method": {"name": "r²SCAN", "program": "our DFT code", "known_error": "These runs use's own PAW data, which differ from the ground state's."}, "notes": ["The gradients are for atoms at rest. Vzz is the tensor's principal value of largest size. A coupling is the size of eQVzz/h, for the isotope's tabulated quadrupole moment Q (Stone, IAEA, INDC(NDS)-0833, 2021). A site's number counts its element's sites in the structure's order.", "Spin–orbit coupling is left out, which can move the gradients at and beside Ir. In our tests it moved some heavy elements' by next to nothing, and Bi's in Bi₂Se₃ by over half."], "caution": "Some of these results are doubtful; see the notes after them.", "structure": {"origin_choice": 2, "cell": {"a": 4.21, "c": 9.97}, "sites": [["La", "2c", 0.25, 0.25, 0.26], ["Ni", "2c", 0.25, 0.25, 0.6204], ["Ir", "2a", 0.75, 0.25, 0], ["Ge", "2b", 0.75, 0.25, 0.5], ["Ge", "2c", 0.25, 0.25, 0.8642]], "relaxed_in": "r²SCAN", "starting_structure": "a guess, made by putting other elements into another crystal's structure, and relaxing or resizing it with learned potentials"}, "values": {"sites": {"La": {"Vzz_1e21_V_per_m2": -0.96, "asymmetry": 0.0, "isotope": "139La", "quadrupole_coupling_size_MHz": 4.77, "highest_NQR_line_MHz": 1.02}, "Ni": {"Vzz_1e21_V_per_m2": -1.81, "asymmetry": 0.0, "isotope": "61Ni", "quadrupole_coupling_size_MHz": 7.1, "highest_NQR_line_MHz": 3.55}, "Ir": {"Vzz_1e21_V_per_m2": 6.21, "asymmetry": 0.0, "Vzz_axis": "along c", "isotope": "191Ir", "quadrupole_coupling_size_MHz": 122, "highest_NQR_line_MHz": 61.2}, "Ge1": {"Vzz_1e21_V_per_m2": -10.9, "asymmetry": 0.0, "isotope": "73Ge", "quadrupole_coupling_size_MHz": 51.4, "highest_NQR_line_MHz": 8.57}, "Ge2": {"Vzz_1e21_V_per_m2": -3.37, "asymmetry": 0.0, "isotope": "73Ge", "quadrupole_coupling_size_MHz": 15.9, "highest_NQR_line_MHz": 2.66}}}, "ground_state": {"method": "r²SCAN", "program": "our DFT code", "energy_above_hull_meV_per_atom": 0, "magnetic_order": "none"}, "notes_on_the_results": {"notes": ["By Löwdin's projections in our DFT code, Ir's d orbitals hold 8.06 electrons, and dxy + dx²−y² − (dxz + dyz)/2 − dz² is −0.16, with z along the axis of Vzz. These counts move charge from anions to cations, so they compare only between sites with like neighbours, and to about 0.03 electron. A positive imbalance makes Vzz more positive, but uneven p orbitals, which aren't counted, often outweigh it.", "The gradient at Ir is less sure than the known error says.", "The gradient at Ni is less sure than the known error says. In our repeats of gradients over 0.3 × 10²¹ V/m² that passed our other checks, our DFT code's and VASP's sizes differed by over a quarter at 17 of 48 sites of Ni, against 4% of the sites of most other elements.", "At La, Ni, Ge1 and Ge2, a coarser mesh of k-points may change the gradient by up to a quarter, or by 0.04 × 10²¹ V/m² where it is small."]}, "run_times": {"this_property": ["Our DFT code, r²SCAN single point with electric field gradients (10 atoms, 2,250 k-points): 2.6 min on 4 vCPUs (Intel Xeon).", "Our DFT code, r²SCAN single point with electric field gradients on a coarser k-mesh as a check (10 atoms, 1,024 k-points): 78 s on 4 vCPUs (Intel Xeon).", "Our DFT code, r²SCAN single point (10 atoms, 486 k-points): 33 s on 4 vCPUs (AMD EPYC).", "Together these used 18 vCPU-minutes."]}}